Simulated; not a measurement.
{"formula": "ScMnRhSi2", "space_group": "I-4m2", "property": "electric field gradients and quadrupole couplings", "method": {"name": "r²SCAN", "program": "dft", "known_error": "In our tests on 74 crystals, none a known magnet or with a U, 83 quadrupole couplings lay typically 10% from the measured ones, but small ones can be far off, and in four salts with nearly degenerate d orbitals Fe's Mössbauer splittings were mostly 1.6 to 3 times too large."}, "notes": ["The gradients are for atoms at rest. Vzz is the tensor's principal value of largest size. A coupling is the size of eQVzz/h, for the isotope's tabulated quadrupole moment Q (Stone, IAEA, INDC(NDS)-0833, 2021).", "The remaining notes are on the crystal's structure and ground state.", "r²SCAN can give a metal moments that are too large, or that the real one lacks, and can choose the wrong order."], "caution": "Some of these results are doubtful; see the notes after them.", "values": {"sites": {"Sc": {"Vzz_1e21_V_per_m2": -0.68, "asymmetry": 0.51, "Vzz_axis": "along c", "isotope": "45Sc", "quadrupole_coupling_size_MHz": 3.59, "highest_NQR_line_MHz": 0.749}, "Mn": {"Vzz_1e21_V_per_m2": 1.64, "asymmetry": 0.67, "isotope": "55Mn", "quadrupole_coupling_size_MHz": 13.1, "highest_NQR_line_MHz": 3.65}, "Rh": {"Vzz_1e21_V_per_m2": 3.3, "asymmetry": 0.38}, "Si": {"Vzz_1e21_V_per_m2": -0.83, "asymmetry": 0.83}}}, "structure": {"cell": {"a": 3.862, "c": 10.32}, "sites": [["Sc", "2a", 0, 0, 0], ["Mn", "2c", 0, 0.5, 0.25], ["Rh", "2d", 0, 0.5, 0.75], ["Si", "4e", 0, 0, 0.3883]], "relaxed_in": "r²SCAN", "starting_structure": "a calculated one from the Open Quantum Materials Database"}, "ground_state": {"method": "r²SCAN", "program": "dft", "energy_above_hull_meV_per_atom": 5, "magnetic_order": "antiferromagnetic"}, "notes_on_the_results": {"notes": ["At Mn, Rh and Si, a coarser mesh of k-points may change the gradient by up to a quarter, or by 0.04 × 10²¹ V/m² where it is small.", "The gradients are those of the magnetic state, whose order, uneven filling of the orbitals or slight distortion can give a site a gradient or an asymmetry that the structure's symmetry forbids. Where it makes a site's atoms differ, the largest is given. Vzz runs from −0.83 to +0.78 at Si. An NQR line leaves out the hyperfine field of that order, which would split it.", "Where the asymmetry is near 1, Vzz's sign and axis say little.", "The remaining notes are on the crystal's structure and ground state.", "In its magnetic order, a distortion strains the crystal by up to 0.2% and shifts atoms by up to 0.01 Å, which is averaged out in the structure that is given."]}, "run_times": {"this_property": ["r²SCAN single point with electric field gradients, 2 runs (10 atoms, spin-polarised): 43 s (1,344 k-points) and 1.7 min (2,916 k-points) on 16 vCPUs (AMD EPYC)."]}}